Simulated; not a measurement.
{"series": "Ions by the loss of SMe2 from MH3(SMe2), in the gas", "what_changes": "the central atom, M", "about": "These values are gathered from the members' own records, and the series may have further members that aren't given here. A pair of members is compared in the methods that have both. The methods disagree on it if two put it in opposite orders, each by more than any stated margin, and it's otherwise too close to tell if one is within that margin. Signs are counted likewise. A percentage is null where the mean size is within the margin. Agreement between methods doesn't show that they're right.", "quantities": [{"quantity": "the threshold at 0 K of dissociative ionisation, in eV", "methods_and_checks": ["A threshold is the least energy that an electron has to bring for the parts at rest, with no barrier or resonance calculated, and a negative one means that the step gives out energy. Single points in PySCF, in a triple-zeta basis with diffuse functions (quadruple zeta for CCSD(T)), on ωB97X-D3(BJ) structures, with a shared spin–orbit shift and, unless the value is vertical, zero-point energy. A member may never have been made. Each ion has the lowest form that any start reached. Other isomers weren't searched for, and may lie lower. The check that follows covers only the members that are marked as within it. On 16 measured thresholds of dissociative ionisation (of halomethanes, three hydrides and three carbonyls), ωB97M-V is off by a mean of 0.25 eV (2.1%), which passes the limit of 3% that was set beforehand, as do its trends."], "members": [{"member": "e⁻ + BH3(SMe2) → BH3⁺ + Me2S + 2 e⁻", "ωB97M-V": 12.92, "PBE0-D3(BJ)": 12.99, "r²SCAN-D4": 12.93, "B2GP-PLYP-D3(BJ)": 12.85, "CCSD(T)": 13.02}, {"member": "e⁻ + AlH3(SMe2) → AlH3⁺ + Me2S + 2 e⁻", "ωB97M-V": 11.24, "PBE0-D3(BJ)": 11.19, "r²SCAN-D4": 11.15, "B2GP-PLYP-D3(BJ)": 11.21, "CCSD(T)": 11.34}, {"member": "e⁻ + GaH3(SMe2) → GaH3⁺ (as loosely held pieces) + Me2S + 2 e⁻", "note": "GaH3⁺ has 1 stretched or broken Ga–H bond (2.17 Å). Without the long bond, its pieces are GaH2 (Hirshfeld charge +0.82) and H (Hirshfeld charge +0.18). So this value isn't comparable with an intact ion's.", "ωB97M-V": 10.96, "PBE0-D3(BJ)": 10.88, "r²SCAN-D4": 10.99, "B2GP-PLYP-D3(BJ)": 10.9, "CCSD(T)": 11.02}, {"member": "e⁻ + InH3(SMe2) → InH3⁺ (as loosely held pieces) + Me2S + 2 e⁻", "note": "InH3⁺ has 1 stretched or broken In–H bond (2.45 Å). Without the long bond, its pieces are InH2 (Hirshfeld charge +0.85) and H (Hirshfeld charge +0.15). So this value isn't comparable with an intact ion's.", "ωB97M-V": 10.29, "PBE0-D3(BJ)": 10.14, "r²SCAN-D4": 10.2, "B2GP-PLYP-D3(BJ)": 10.18, "CCSD(T)": 10.27}], "agreement": {"margin": 0.05, "all methods": {"on_each_member's_sign": {"agree": 4, "disagree": 0}, "on_each_pair's_order": {"agree": 6, "disagree": 0}}, "PBE0-D3(BJ) against ωB97M-V": {"on_each_member's_sign": {"agree": 4, "disagree": 0}, "on_each_pair's_order": {"agree": 6, "disagree": 0}, "mean_difference": -0.0525, "mean_absolute_difference_as_percent_of_the_mean_size": 0.8, "mean_absolute_difference_in_changes_between_members_as_percent_of_their_mean_size": 8.4}, "r²SCAN-D4 against ωB97M-V": {"on_each_member's_sign": {"agree": 4, "disagree": 0}, "on_each_pair's_order": {"agree": 6, "disagree": 0}, "mean_difference": -0.035, "mean_absolute_difference_as_percent_of_the_mean_size": 0.5, "mean_absolute_difference_in_changes_between_members_as_percent_of_their_mean_size": 5.6}, "B2GP-PLYP-D3(BJ) against ωB97M-V": {"on_each_member's_sign": {"agree": 4, "disagree": 0}, "on_each_pair's_order": {"agree": 6, "disagree": 0}, "mean_difference": -0.0675, "mean_absolute_difference_as_percent_of_the_mean_size": 0.6, "mean_absolute_difference_in_changes_between_members_as_percent_of_their_mean_size": 3.1}, "CCSD(T) against ωB97M-V": {"on_each_member's_sign": {"agree": 4, "disagree": 0}, "on_each_pair's_order": {"agree": 6, "disagree": 0}, "mean_difference": 0.06, "mean_absolute_difference_as_percent_of_the_mean_size": 0.6, "mean_absolute_difference_in_changes_between_members_as_percent_of_their_mean_size": 4.9}}}, {"quantity": "the threshold at 0 K of dissociative attachment, with the electron on what remains, in eV", "methods_and_checks": ["A threshold is the least energy that an electron has to bring for the parts at rest, with no barrier or resonance calculated, and a negative one means that the step gives out energy. Single points in PySCF, in a triple-zeta basis with diffuse functions (quadruple zeta for CCSD(T)), on ωB97X-D3(BJ) structures, with a shared spin–orbit shift and, unless the value is vertical, zero-point energy. A member may never have been made. Each ion has the lowest form that any start reached. Other isomers weren't searched for, and may lie lower. Thresholds of attachment aren't checked against measurements."], "members": [{"member": "e⁻ + AlH3(SMe2) → AlH3⁻ + Me2S", "ωB97M-V": 0.62, "PBE0-D3(BJ)": 0.48, "r²SCAN-D4": 0.42, "B2GP-PLYP-D3(BJ)": 0.62, "CCSD(T)": 0.51}, {"member": "e⁻ + GaH3(SMe2) → GaH3⁻ + Me2S", "ωB97M-V": 0.46, "PBE0-D3(BJ)": 0.43, "r²SCAN-D4": 0.38, "B2GP-PLYP-D3(BJ)": 0.55, "CCSD(T)": 0.44}, {"member": "e⁻ + InH3(SMe2) → InH3⁻ + Me2S", "ωB97M-V": 0.13, "PBE0-D3(BJ)": 0.1, "r²SCAN-D4": 0.04, "B2GP-PLYP-D3(BJ)": 0.23, "CCSD(T)": 0.1}], "agreement": {"margin": 0.05, "all methods": {"on_each_member's_sign": {"agree": 2, "disagree": 0, "too_close_to_tell": 1}, "on_each_pair's_order": {"agree": 2, "disagree": 0, "too_close_to_tell": 1}}, "PBE0-D3(BJ) against ωB97M-V": {"on_each_member's_sign": {"agree": 3, "disagree": 0}, "on_each_pair's_order": {"agree": 2, "disagree": 0, "too_close_to_tell": 1}, "mean_difference": -0.0667, "mean_absolute_difference_as_percent_of_the_mean_size": 16.5, "mean_absolute_difference_in_changes_between_members_as_percent_of_their_mean_size": 22.4}, "r²SCAN-D4 against ωB97M-V": {"on_each_member's_sign": {"agree": 2, "disagree": 0, "too_close_to_tell": 1}, "on_each_pair's_order": {"agree": 2, "disagree": 0, "too_close_to_tell": 1}, "mean_difference": -0.123, "mean_absolute_difference_as_percent_of_the_mean_size": 30.6, "mean_absolute_difference_in_changes_between_members_as_percent_of_their_mean_size": 24.5}, "B2GP-PLYP-D3(BJ) against ωB97M-V": {"on_each_member's_sign": {"agree": 3, "disagree": 0}, "on_each_pair's_order": {"agree": 3, "disagree": 0}, "mean_difference": 0.0633, "mean_absolute_difference_as_percent_of_the_mean_size": 15.7, "mean_absolute_difference_in_changes_between_members_as_percent_of_their_mean_size": 20.4}, "CCSD(T) against ωB97M-V": {"on_each_member's_sign": {"agree": 3, "disagree": 0}, "on_each_pair's_order": {"agree": 3, "disagree": 0}, "mean_difference": -0.0533, "mean_absolute_difference_as_percent_of_the_mean_size": 13.2, "mean_absolute_difference_in_changes_between_members_as_percent_of_their_mean_size": 18.4}}}]}